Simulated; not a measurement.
{"formula": "NaGdO2", "space_group": "I4_1/amd", "property": "lattice thermal conductivity", "of": {"temperature_K": 300}, "method": {"name": "the phonons' Boltzmann equation with three-phonon, four-phonon and isotope scattering but none by spins, and wave-like tunnelling between branches, on forces from r²SCAN", "program": "The DFT code, phono3py 4.13 and FourPhonon 1.3, with our own scripts for the force constants", "known_error": "In our test of r²SCAN near 300 K on 44 crystals that are bonded in three dimensions, it lay typically 13% above single crystals' measured values and 50% above polycrystals', and one in ten was off by a factor of 2. None of those was a metal or a magnet, or held hydrogen."}, "notes": ["The conductivity is a mean over directions, for the perfect lattice as it is at 0 K, whether or not that survives to this temperature.", "The force constants were fitted to the forces in 90 randomly displaced supercells, with Born charges found by perturbation theory with PBEsol, on the crystal as relaxed in that.", "The forces are those of the antiferromagnetic state that was calculated, at 0 K. Heat that the spins carry is left out, and so is their scattering of phonons. That scattering would lower the lattice's part, above all where the spins are disordered. In our test at 300 K, MnF₂, MnO and MnTe, and NiO and Fe₂O₃ with a U, came out at 0.7 to 1.4 times their measured conductivities, but Cr₂O₃ at 3.4 times.", "The strongest bonds set the cubic forces' share, which says little of a loosely held atom.", "The carriers' medians are weighted by the heat that each mode carries, and that of the free path needn't be the product of the other two. These medians follow whichever modes still carry the heat, so more scattering can raise them.", "Branches are counted from the lowest at each wavevector.", "The phonons' mesh has 1,210 wavevectors, and a listed mode's share of the heat is that of all its equivalent wavevectors together. The modes nearest Γ also stand for the longer waves that the mesh misses, so their shares, and those of the lowest frequencies, depend on the mesh. The four-phonon rates are sampled at random, so the lifetime and share of a mode that is scattered mostly that way can be far off.", "Tunnelling between branches is in the conductivity, and is left out of the shares of the heat and of the medians.", "The heat capacity and the diffusivity too are the vibrations' alone.", "Wavevectors q are in the reciprocal axes of the conventional cell.", "The remaining notes are on the crystal's structure and ground state.", "The gap in r²SCAN is typically 20 to 30% too narrow, by our tests.", "r²SCAN can choose the wrong magnetic order, or give one to a crystal that really has none."], "caution": "Some of these results are doubtful; see the notes after them.", "structure": {"origin_choice": 2, "cell": {"a": 4.652, "c": 10.472}, "sites": [["Na", "4a", 0, 0.75, 0.125], ["Gd", "4b", 0, 0.25, 0.375], ["O", "8e", 0, 0.25, 0.153]], "relaxed_in": "r²SCAN", "starting_structure": "a measured one from the Crystallography Open Database"}, "values": {"conductivity_W_per_m_K": 6.3, "conductivity_by_axis_W_per_m_K": {"a": 6.6, "b": 6.6, "c": 5.6}, "isotopically_pure_conductivity_W_per_m_K": 6.3, "conductivity_in_100_nm_grains_W_per_m_K": 3.6, "frequency_below_which_heat_is_carried_in_100_nm_grains_cm-1": {"50%": 91, "90%": 303}, "percent_of_heat_by_the_lowest_three_branches_in_100_nm_grains": 54, "lattice_thermal_diffusivity_mm2_per_s": 2.5, "isochoric_heat_capacity_MJ_per_m3_K": 2.51, "heat_carriers": {"median_free_path_nm": 66, "median_speed_km_per_s": 2.9, "median_lifetime_ps": 30, "percent_of_heat_capacity_that_carries_half_the_heat": 0.39}, "frequency_below_which_heat_is_carried_cm-1": {"50%": 47, "90%": 233}, "percent_of_heat_by_frequency_cm-1": {"0 to 50": 52, "50 to 100": 22, "100 to 150": 10, "150 to 200": 3, "200 to 250": 5, "250 to 300": 2, "300 to 350": 3, "over 350": 3}, "percent_of_heat_by_branch": {"1": 12, "2": 51, "3": 11, "4": 3, "5": 2, "6": 2, "7 to 24": 18}, "modes_that_carry_the_most_heat": [{"branch": 2, "at": "q = (1/11, 0, 0)", "equivalent_wavevectors": 4, "frequency_cm-1": 22, "speed_km_per_s": 3.3, "lifetime_ps": 380, "percent_of_heat": 15.3}, {"branch": 2, "at": "q = (1/11, 0, 1/5)", "equivalent_wavevectors": 8, "frequency_cm-1": 29, "speed_km_per_s": 3.1, "lifetime_ps": 110, "percent_of_heat": 7.1}, {"branch": 2, "at": "q = (2/11, 0, 1/5)", "equivalent_wavevectors": 8, "frequency_cm-1": 46, "speed_km_per_s": 2.9, "lifetime_ps": 79, "percent_of_heat": 3.4}, {"branch": 1, "at": "q = (1/11, 0, 0)", "equivalent_wavevectors": 4, "frequency_cm-1": 20, "speed_km_per_s": 3.0, "lifetime_ps": 83, "percent_of_heat": 2.9}, {"branch": 2, "at": "q = (1/11, 1/11, 0)", "equivalent_wavevectors": 4, "frequency_cm-1": 28, "speed_km_per_s": 3.0, "lifetime_ps": 97, "percent_of_heat": 2.9}, {"branch": 2, "at": "q = (0, 0, 1/5)", "equivalent_wavevectors": 2, "frequency_cm-1": 20, "speed_km_per_s": 3.0, "lifetime_ps": 160, "percent_of_heat": 2.8}, {"branch": 1, "at": "q = (0, 0, 1/5)", "equivalent_wavevectors": 2, "frequency_cm-1": 20, "speed_km_per_s": 3.0, "lifetime_ps": 160, "percent_of_heat": 2.8}, {"branch": 2, "at": "q = (2/11, 0, 0)", "equivalent_wavevectors": 4, "frequency_cm-1": 42, "speed_km_per_s": 3.0, "lifetime_ps": 110, "percent_of_heat": 2.6}], "heat_capacity_weighted_anharmonic_linewidth_percent_of_frequency": 2.8, "cubic_forces_at_classical_thermal_displacements_percent_of_harmonic": 16, "four_phonon_percent_of_heat_carrying_phonons_scattering": 22, "tunnelling_percent_of_conductivity": 5}, "ground_state": {"method": "r²SCAN", "program": "dft", "energy_above_hull_meV_per_atom": 0, "magnetic_order": "antiferromagnetic"}, "notes_on_the_results": {"notes": ["The conductivity would be 47% higher without four-phonon scattering, and unchanged in the relaxation-time approximation. The rise without four-phonon scattering is more than those collisions' share suggests, partly since it rests on modes with little other scattering, which are sampled coarsely.", "Our own correction for the longest sound waves, which phono3py's mesh samples poorly, gives 15% of the conductivity.", "The grains' walls are taken to scatter every phonon. The conductivity in grains includes 0.35 W/(m K) of tunnelling, which was calculated again with the walls' scattering added to the modes' widths.", "Tunnelling isn't calculated again for the mean values without four-phonon scattering and with one isotope of each element, but is held at 0.34 W/(m K).", "By the fitted force constants, the lowest optical mode at Γ is 78 cm⁻¹, moving the atoms mostly along c, with 87% of its kinetic energy on Na; and the lowest mode of the waves that double the cell, at q = (1/2, 0, 1/2), is 64 cm⁻¹, moving the atoms mostly along c, with 65% of its kinetic energy on Gd and 28% on Na. A mode can be low because its atoms are heavy, so these shares needn't show which atom is held most loosely.", "A separate calculation of its harmonic spectrum, by frozen waves, found no imaginary mode at its own wavevectors."]}, "run_times": {"this_property": ["Drawing of randomly displaced supercells: 1 s on 4 vCPUs (AMD EPYC).", "r²SCAN single point, 48 runs (spin-polarised): from 12 s (24 atoms, 18 k-points) to 21 s (40 atoms, 6 k-points) on 16 vCPUs, summing to 13 min.", "r²SCAN single point, 46 runs (spin-polarised): from 19 s (24 atoms, 2×2×2 k-mesh) to 39 s (40 atoms, 4 k-points) on 4 vCPUs (AMD EPYC), summing to 22 min.", "PBEsol single point, 2 runs (8 atoms, spin-polarised): 7 s (75 k-points) and 17 s (400 k-points) on 4 vCPUs (AMD EPYC).", "PBEsol relaxation (8 atoms, 75 k-points, spin-polarised, 6 steps): 11 s on 4 vCPUs (AMD EPYC).", "PBEsol single point with band energies, 4 runs (8 atoms, 400 k-points, spin-polarised): from 17 s (bands at 21 k-points) to 23 s (bands at 60 k-points) on 4 vCPUs (AMD EPYC), summing to 74 s.", "PBEsol DFPT permittivity and Born charges with their ground state (8 atoms, 75 k-points, 144-point k-mesh for the field's response in a reduced basis, 672-point k-mesh for the sum of the electric susceptibility, spin-polarised): 2.4 min on 4 vCPUs (AMD EPYC).", "phono3py and FourPhonon, phonon Boltzmann transport with three-phonon scattering and randomly sampled four-phonon processes, after a fit of force constants to given forces (8 atoms, 1,210 three-phonon q-points): 3.2 min on 16 vCPUs (Intel Xeon).", "Together these used 6.0 vCPU-hours."]}}